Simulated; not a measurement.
{"formula": "CuInHfS4", "space_group": "Imma", "property": "point defect", "of": {"defect": "In on Cu's site"}, "method": {"name": "r²SCAN supercell at one k-point, searched from several starting structures in PBEsol, corrected for its size, and set against HSE06's band edges", "program": "VASP 6.6.1, with our DFT code for the band edges and the permittivity, and pydefect 0.10.1 for the correction"}, "notes": ["Only the nearest neighbours are listed, so longer bonds may be left out.", "The remaining notes are on the crystal's structure and ground state.", "r²SCAN puts Cu's and Ag's filled d levels too high, so such a compound's gap is typically 0.6 to 1.1 eV too narrow, and can close."], "caution": "Some of these results are doubtful; see the notes after them.", "structure": {"cell": {"a": 7.321, "b": 7.398, "c": 10.643}, "sites": [["Cu", "4e", 0, 0.25, 0.6203], ["In", "4a", 0, 0, 0], ["Hf", "4c", 0.25, 0.25, 0.25], ["S", "8h", 0, 0.0093, 0.2546], ["S", "8i", 0.2469, 0.25, 0.0085]], "relaxed_in": "r²SCAN", "starting_structure": "a calculated one from the Alexandria database"}, "values": {"host_band_gap_eV": 1.3, "stable_charges": [2, 1, 0], "further_charges_may_be_stable": true, "transition_levels": [{"charges": "+2/+1", "above_valence_band_eV": 1.26, "below_conduction_band_eV": 0.04, "kind": "shallow donor"}, {"charges": "+1/0", "above_valence_band_eV": 1.29, "below_conduction_band_eV": 0.01, "kind": "shallow donor"}], "formation_energy_with_fermi_level_at_valence_band_top_eV": {"+2": -1.73, "+1": -0.47, "0": 0.82}, "formation_energy_with_fermi_level_in_mid_gap_eV": -0.43, "growth_for_these_energies": {"favours_the_defect": "most", "chemical_potentials_from_elements_at_0_K_eV": {"In": -0.25, "Cu": 0.0}, "in_equilibrium_with": ["the phases into which the crystal would decompose, in its place", "solid CuInS₂ from the Materials Project", "solid InS from the Materials Project"]}, "opposite_growth": {"chemical_potentials_from_elements_at_0_K_eV": {"In": -1.84, "Cu": -0.57}, "in_equilibrium_with": ["the phases into which the crystal would decompose, in its place", "solid CuInS₂ from the Materials Project", "solid Cu₂InS₃ from Alexandria"], "adds_to_formation_energy_eV": 1.02}}, "ground_state": {"method": "r²SCAN", "program": "our DFT code", "energy_above_hull_meV_per_atom": 26, "magnetic_order": "none"}, "notes_on_the_results": {"notes": ["Charges from +2 to 0 were calculated, in a supercell of 56 atoms whose images lie 10.4 Å apart. There, at one mean-value k-point, away from Γ, VASP relaxed ten defect structures with PBEsol, and then, with r²SCAN, the best at each charge that the defect held. A relaxation stops, often at its first step in the second functional, once it is predicted to gain under 4 meV more in the first or 8 meV in the second, and that gain is counted. One that runs out of steps may have up to 50 meV left. The size correction (after Kumagai and Oba) uses a static permittivity of 16 to 31 by axis, from our DFT code's perturbation theory with r²SCAN. That functional gives this crystal a direct gap of only 0.54 eV, so the permittivity is a rough one, from a coarse k-mesh that avoids the points of high symmetry.", "Aligned by the mean electrostatic potential, HSE06's valence-band top lies 0.60 eV below r²SCAN's, and its conduction-band bottom 0.14 eV above r²SCAN's, whose gap is 0.56 eV with the supercell's settings. These values leave out spin–orbit coupling, which hardly changes the ground state's gap. Unless it is said below, a deep level stays put while those edges move, so its depth changes by that edge's shift.", "The level (+2/+1) is shallow: no deeper state of its electron was found by a search that began in PBEsol, and a hydrogen-like model with a calculated band mass of 0.36 free-electron masses binds it by roughly 0.041 eV. The level (+1/0) is shallow: no deeper state of its electron was found by a search that began in PBEsol, and a hydrogen-like model with a calculated band mass of 0.36 free-electron masses binds it by roughly 0.01 eV.", "At a charge of +2, it has 4 S at 2.44 to 2.47 Å, where Cu had 4 S at 2.31 to 2.34 Å.", "These energies put the crystal 26 meV per atom above its competing phases of other formulas, which is within the functional's error, so it is taken as level with them, which narrows the chemical potentials' range or fixes them.", "No run was made at a negative charge, since the search stops where PBEsol shows no level of the defect's own for more electrons, so such a state isn't ruled out.", "With the Fermi level less than 0.86 eV above the valence-band top its energy is below zero, so it would form until it had pushed the Fermi level back."], "on_the_method": {"known_error": "This sort of defect wasn't checked systematically, but donors' levels deeper than 0.1 eV were 0.4 eV from measured ones on average, and anion vacancies' 0.6 eV; formation energies were 0.5 eV off for Schottky and Frenkel pairs, nearly all in halides, and a like calculation of neutral oxygen vacancies was 0.8 eV off."}}, "run_times": {"this_property": ["Our DFT code, r²SCAN single point (14 atoms, 45 k-points): 16 s on 4 vCPUs (Intel Xeon).", "Our DFT code, HSE06 single point (14 atoms, 4×4×4 k-mesh): 1.7 min on 16 vCPUs (Intel Xeon).", "Our DFT code, r²SCAN single point with band energies (14 atoms, 4×4×4 k-mesh, bands at 4 k-points): 14 s on 4 vCPUs (Intel Xeon).", "Our DFT code, r²SCAN DFPT permittivity and Born charges with their ground state (14 atoms, 3×3×3 k-mesh): 4.8 min on 16 vCPUs (Intel Xeon).", "Our DFT code, r²SCAN DFPT Γ-point phonons with their ground state (14 atoms, 3×3×3 k-mesh): 13 min on 16 vCPUs (Intel Xeon).", "pydefect, finite-size charge corrections, 7 runs: 2 to 3 s each on 4 vCPUs, summing to 18 s.", "Its runs, timed or not, include those on the perfect crystal, and any on an element, but not those behind its hull of competing phases."]}}